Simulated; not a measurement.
{"formula": "ScC", "space_group": "Pnma", "property": "optical response and colour of a metal", "method": {"name": "r²SCAN", "program": "dft", "known_error": "In our tests on 21 metals, its reflectance near 633 nm missed the measured one by 4 percentage points in the median, but by 19 to 28 in copper, TiN and AuAl₂, and in an earlier test by 38 in VN."}, "notes": ["The spectrum is that of independent particles, without local fields or spin–orbit coupling. The free electrons' damping isn't calculated, but taken as 0.1 eV. The transitions between bands are smeared by 0.1 eV, and their lifetimes, which would smooth peaks and dips, are left out.", "A reflectance is a flat surface's at normal incidence, and the colour is that of its mirror reflection in daylight. They and ε are means over polarisations. The film is free-standing and has that mean ε, and the sunlight is AM1.5G. The sphere is far smaller than the wavelength, and a value for a range is a mean over photon energy. The dip is the lowest clear local minimum from 390 to 750 nm, and its place is only rough.", "The lowest plasmon is taken as the first energy at which ε₁ rises through zero with an ε₂ under 2, or under 5 if that zero is sharp. The strongest peak of energy loss can lie far higher. Over 8 eV ε₁ often grazes zero, so the plasmon can be many eV wide, and another zero could have counted. Its energy hasn't been tested against measurement."], "values": {"unscreened_plasma_energy_of_free_electrons_eV": 1.95, "least_unscreened_plasma_energy_over_polarisations_eV": 1.48, "polarisation_of_plasmon_and_onset": "along b", "lowest_plasmon_eV": 10.1, "interband_onset_eV": null, "reflectance_percent": {"450 nm": 27, "550 nm": 28, "633 nm": 30, "650 nm": 31}, "permittivity_at_633_nm": {"ε1": 5.0, "ε2": 7.0}, "dip_in_reflectance": {"wavelength_nm": 440, "reflectance_percent": 27}, "interband_ε2": {"0.5 eV": 16, "0.75 eV": 16, "1 eV": 11, "1.25 eV": 9.8, "1.5 eV": 9.4, "2 eV": 6.6, "3 eV": 5.5, "5 eV": 8.1}, "colour_CIELAB": {"L*": 60, "a*": 0, "b*": 1, "C*": 1}, "sunlight_absorbed_by_an_opaque_piece_percent": 65, "daylight_through_a_10_nm_film_percent": 52, "width_of_hyperbolic_range_eV": 0.0, "absorption_of_a_small_sphere_in_water_um2_per_um3": {"400 to 700 nm": 12, "700 to 1350 nm": 8.0}, "mean_interband_ε2_from_800_to_2500_nm": 13}, "structure": {"cell": {"a": 6.002, "b": 4.715, "c": 7.026}, "sites": [["Sc", "4c", 0.0654, 0.25, 0.1437], ["Sc", "4c", 0.1074, 0.25, 0.5991], ["C", "8d", 0.2492, 0.0833, 0.8793]], "relaxed_in": "r²SCAN", "starting_structure": "a calculated one from the Alexandria database"}, "ground_state": {"method": "r²SCAN", "program": "dft", "energy_above_hull_meV_per_atom": 8, "magnetic_order": "none"}, "notes_on_the_results": {"notes": ["The free electrons' plasma energy is 1.95 eV (1.8 along a, 2.5 along b and 1.5 along c). The plasmon is given for light polarised along b, where the crystal conducts best. That polarisation's ε₁ first rises through zero at 1.17 eV, but with an ε₂ of 11 that is too damped to count as a plasmon. The lowest zero that is sharp, or has little loss, is the plasmon at 10.10 eV.", "Up to 8 eV, the mean ε₂ of the transitions between bands has a local peak of 11 at 4.3 eV. For light polarised along b, the ε₂ of the transitions between bands is already over 1 at 0.3 eV, the lowest energy that is looked at, so no onset is given. A clear window, in which it stays under 1 just above the plasmon, is looked for only where the plasmon lies under 5 eV.", "The absorption of a small sphere of it in water has no strong, clear peak between 0.5 and 5 eV, but rises to 37 μm² per μm³ by 5 eV. The sphere's plasmon needs ε₁ near −3.5 and a small ε₂.", "From 6.34 eV to 7.43 eV, ε₁ is negative for one polarisation and positive for another, and that is the widest of several such stretches. But to count as hyperbolic it has to be larger in size than ε₂ in both, and no such range is 0.05 eV wide. Within that stretch it comes nearest at 6.73 eV, where ε is −0.88 + 11i along a, 0.54 + 6.0i along b and −0.83 + 9.5i along c."]}, "run_times": {"this_property": ["r²SCAN single point with independent-particle optics (16 atoms, 300 k-points, 104 empty bands): 25 min on 4 vCPUs (AMD EPYC)."]}}